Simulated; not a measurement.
{"material": "amorphous SiO₂/largely crystalline HfO₂ with an oxide layer of 75% Tm and 25% C", "family": "dipole layers between amorphous silica and largely crystalline hafnia", "design": {"dopant": "Tm", "codopant": "C", "share": 25}, "added_cations_1e14_per_cm2": {"C": 1.81, "Tm": 5.44}, "method": "Learned potentials made this structure. NEP89 quenched the two films, and PET-MAD relaxed them, and then, with every mass set to 25 u, melted the middle of the stack at 5000 K, held it at 3200 K for 4.5 ps, cooled it to 1400 K in 9 ps and then to 100 K, and relaxed it. r²SCAN in our DFT code at 500 eV (PAW, Γ point, dipole correction) then relaxed it for up to 12 steps, towards 0.12 eV/Å. Atoms tagged 0 stayed where the potentials put them, and those tagged 2 moved as one body. The undoped stacks' and crystalline oxides' values were calculated beforehand in our DFT code, with the same PAW files. A threshold shift is the vacuum step of a blank, which is the same stack with a layer of HfO₂, less this stack's. The learned potential is poor for open 4f shells, so it melted Lu in place of Tm, and only the DFT relaxation tells the two apart. There Tm is trivalent, with its 4f electrons held in the core, so their levels are left out of the gap. In trials with C alone, no chain of bonds joined the silica to the hafnia in 12 of 16 cells. The shift of such a cell is that of two separate faces with the oxide between them, and not of a bonded gate stack. About half of the carbon was free CO₂.", "check_against_measurements": "This method missed its check: for six elements, differences between mean shifts were 0.32 V off, where 0.25 was allowed and predicting no change gives 0.44. That supports a large change's direction, and not its size. The other quantities are unchecked. No measured shift was compared for C. No measured shift was compared for Tm.", "limits": "There is no silicon channel, gate metal or fixed charge, and the layer was put at the interface by hand. The potentials have no explicit long-range electrostatics. PET-MAD's energies favour large dipoles more than r²SCAN's do, so it probably exaggerates differences between layers. The slab's free faces can set its gap. The melt's height is fixed by an assumed volume for each oxide, which the added thickness mostly repeats.", "note": "This is one small glass. Its step scatters from glass to glass by 0.6 to 1.2 V, depending on the layer, so only the mean of many is a prediction. A state's shares are as our DFT code divides it among the atoms, and another division would give other shares.", "caution": "Some of these results are doubtful; see the notes after them.", "zero_of_the_shifts": "The blank only adds HfO₂ to HfO₂, which should shift nothing, yet its vacuum step lies 0.26 ± 0.05 V from that of the stack with no layer, for an unknown cause. So the zero of these shifts is unsure by about that much, and those from the blank were mostly more negative than the measured ones.", "threshold_shift_of_all_cells_V": {"mean": -0.318, "standard_error": 0.092, "cells": 124, "mean_from_the_stack_with_no_layer": -0.047}, "r2SCAN": {"vacuum_step_hafnia_less_silica_eV": -3.148, "slab_gap_eV": 3.255, "highest_filled_state_shares": {"O": 0.97, "Si": 0.03, "Hf": 0.0, "Tm": 0.0, "C": 0.0}, "lowest_empty_state_shares": {"O": 0.45, "Si": 0.0, "Hf": 0.54, "Tm": 0.01, "C": 0.0}, "threshold_shift_V": 2.057, "largest_force_left_eV_per_angstrom": 0.077, "dopants": {"C": {"effective_coordination_number": 2.48, "oxygen_bond_angstrom": 1.22, "share_of_its_oxygens_on_Si": 0.0, "share_of_its_oxygens_on_Hf": 0.6}, "Tm": {"effective_coordination_number": 5.73, "oxygen_bond_angstrom": 2.235, "share_of_its_oxygens_on_Si": 0.45, "share_of_its_oxygens_on_Hf": 0.66}}, "Si_O_Si_bridges": 40, "oxygens_on_one_Si": 16, "O_O_bonds": 0}, "structure_from_the_learned_potentials": {"cell_angstrom": [10.5, 10.5, 30.0], "elements": "O O O Si O O Si Si O O O O O O Si O O Si Si O O O Si O O Si Si Si Si O O O Si Si O O O O O O O O O Si O Si O O O O O O Si Si Si O Si O Si O Si O O Si O Si Si O O O O O O O Hf Hf O O O Hf O O O Hf O Hf Hf O O O O Hf O Hf O O Hf O Hf O Hf O O Hf O Hf O O O O O O Hf O O O O Hf Hf Hf O O O O O Hf O Hf O O O Hf Hf Hf O O Hf O Hf O O O O O O Tm O O C Tm O Tm O Tm O O Tm O O O O C O Tm O", "tags": "010101000100110001111001111100000010100001110011001100111000000011110011212111122111122221111111211112222122122221112211222111121211211221221121111111111111111111111", "positions_angstrom": [[1.491, 1.993, 9.089], [3.959, 1.667, 10.258], [9.067, 2.102, 5.583], [8.083, 1.565, 16.196], [9.126, 8.83, 7.741], [0.721, 6.497, 11.952], [10.117, 4.784, 8.465], [3.852, 3.66, 6.752], [1.049, 8.034, 7.808], [5.029, 8.458, 10.49], [8.272, 7.332, 5.74], [5.706, 0.946, 8.31], [7.612, 2.318, 9.859], [0.477, 10.052, 9.404], [5.2, 6.271, 7.367], [8.322, 10.027, 5.546], [3.523, 3.583, 8.312], [0.84, 0.936, 10.176], [3.137, 1.93, 11.682], [4.98, 5.552, 17.26], [4.102, 10.133, 18.867], [2.605, 4.09, 5.84], [10.39, 8.672, 8.743], [1.863, 0.884, 11.493], [6.679, 9.159, 17.427], [8.962, 2.878, 10.601], [8.303, 3.498, 13.729], [5.69, 5.008, 15.884], [1.323, 4.971, 6.214], [8.034, 4.657, 5.937], [4.728, 7.453, 6.361], [4.507, 6.543, 8.814], [7.152, 0.854, 9.061], [3.943, 8.838, 6.657], [2.579, 7.596, 10.354], [4.949, 4.838, 6.662], [9.704, 4.289, 10.003], [9.481, 3.463, 7.761], [6.614, 1.457, 5.864], [8.233, 0.871, 7.842], [0.058, 4.29, 5.475], [7.276, 10.22, 10.162], [10.068, 8.992, 18.166], [3.93, 7.909, 9.497], [1.112, 4.947, 7.842], [1.286, 8.006, 6.195], [9.977, 1.626, 10.647], [3.919, 2.017, 13.105], [4.82, 10.1, 6.23], [6.773, 6.34, 7.628], [4.485, 7.684, 15.204], [9.924, 7.718, 9.953], [9.26, 3.594, 6.144], [5.319, 1.043, 6.72], [2.902, 2.742, 9.525], [4.348, 0.999, 16.046], [4.639, 7.828, 13.581], [9.29, 6.03, 7.825], [9.034, 8.709, 6.116], [0.013, 8.662, 5.467], [8.076, 6.075, 6.744], [2.578, 8.879, 5.806], [1.52, 6.485, 5.717], [8.101, 0.973, 6.219], [7.72, 8.607, 15.002], [1.967, 7.621, 11.846], [10.134, 7.716, 11.559], [0.808, 8.821, 11.991], [3.565, 8.89, 8.236], [4.25, 2.17, 6.324], [5.9, 6.987, 12.952], [8.742, 3.173, 12.213], [6.76, 5.417, 23.827], [10.473, 2.587, 17.542], [4.048, 5.654, 23.927], [3.47, 5.73, 20.175], [8.95, 4.92, 14.18], [4.934, 4.533, 19.858], [10.358, 7.226, 20.064], [4.165, 1.751, 23.966], [8.072, 0.302, 23.969], [5.264, 9.368, 13.373], [7.297, 3.669, 20.538], [6.085, 4.052, 18.42], [8.784, 2.684, 15.176], [6.83, 7.344, 23.14], [1.266, 3.61, 22.358], [5.126, 7.367, 24.36], [10.346, 3.534, 23.946], [5.56, 2.09, 18.86], [9.232, 0.532, 19.412], [0.523, 6.779, 18.05], [4.381, 7.531, 19.716], [8.489, 8.72, 16.797], [8.143, 1.433, 21.672], [7.866, 2.274, 17.685], [9.422, 9.124, 23.762], [2.387, 5.794, 18.447], [1.453, 3.697, 18.429], [0.861, 5.049, 16.697], [7.54, 1.678, 19.732], [7.889, 8.102, 24.533], [8.175, 6.227, 21.996], [9.038, 5.154, 23.52], [5.555, 2.001, 22.533], [0.228, 0.677, 18.035], [2.579, 2.161, 22.884], [4.758, 5.441, 22.112], [7.035, 5.78, 15.636], [2.194, 5.067, 23.364], [2.843, 0.043, 24.126], [8.347, 9.058, 22.051], [6.25, 3.923, 22.378], [1.596, 7.794, 16.197], [2.312, 7.209, 21.033], [2.069, 4.101, 20.479], [10.121, 6.814, 24.006], [4.038, 8.981, 23.596], [5.165, 2.465, 14.665], [8.746, 5.856, 20.039], [4.495, 3.701, 24.441], [5.356, 0.062, 24.086], [7.883, 3.341, 23.425], [3.148, 3.399, 17.367], [10.234, 5.012, 18.902], [2.904, 8.984, 20.014], [3.303, 9.798, 21.796], [9.25, 1.846, 23.303], [1.646, 10.016, 16.698], [0.07, 0.396, 23.914], [0.913, 2.999, 13.645], [3.88, 1.463, 17.932], [6.692, 0.161, 22.46], [9.549, 9.081, 20.223], [6.045, 3.467, 16.384], [2.741, 7.394, 23.822], [1.552, 0.265, 22.393], [7.944, 7.766, 19.626], [1.158, 6.872, 22.615], [5.663, 8.815, 22.193], [0.276, 1.868, 21.835], [10.375, 5.165, 21.907], [0.7, 8.84, 22.729], [6.564, 0.069, 20.347], [6.69, 3.296, 13.728], [6.615, 8.912, 11.59], [1.01, 9.9, 20.399], [2.59, 3.401, 11.042], [1.793, 8.794, 16.968], [9.154, 4.624, 16.609], [6.785, 1.046, 15.35], [5.646, 9.632, 15.525], [1.955, 1.555, 18.751], [6.024, 8.781, 19.391], [1.918, 5.024, 14.136], [4.471, 4.56, 14.879], [2.977, 5.608, 16.253], [8.656, 7.809, 12.201], [9.11, 0.294, 16.52], [2.043, 8.414, 18.203], [7.733, 5.16, 18.39], [1.405, 4.016, 13.863], [9.365, 6.85, 16.852], [7.786, 6.76, 13.909], [3.159, 7.571, 12.93]]}, "structure_after_r2SCAN": {"cell_angstrom": [10.5, 10.5, 30.0], "elements": "O O O Si O O Si Si O O O O O O Si O O Si Si O O O Si O O Si Si Si Si O O O Si Si O O O O O O O O O Si O Si O O O O O O Si Si Si O Si O Si O Si O O Si O Si Si O O O O O O O Hf Hf O O O Hf O O O Hf O Hf Hf O O O O Hf O Hf O O Hf O Hf O Hf O O Hf O Hf O O O O O O Hf O O O O Hf Hf Hf O O O O O Hf O Hf O O O Hf Hf Hf O O Hf O Hf O O O O O O Tm O O C Tm O Tm O Tm O O Tm O O O O C O Tm O", "tags": "010101000100110001111001111100000010100001110011001100111000000011110011212111122111122221111111211112222122122221112211222111121211211221221121111111111111111111111", "positions_angstrom": [[1.491, 1.993, 9.089], [3.893, 1.654, 10.261], [9.067, 2.102, 5.583], [7.753, 1.632, 15.953], [9.126, 8.83, 7.741], [0.572, 6.412, 11.823], [10.117, 4.784, 8.465], [3.852, 3.66, 6.752], [1.049, 8.034, 7.808], [4.92, 8.468, 10.508], [8.272, 7.332, 5.74], [5.706, 0.946, 8.31], [7.544, 2.345, 9.795], [0.45, 10.052, 9.404], [5.2, 6.271, 7.367], [8.322, 10.027, 5.546], [3.523, 3.583, 8.312], [0.771, 0.954, 10.136], [3.002, 1.928, 11.63], [4.552, 5.711, 17.092], [3.657, 10.214, 18.568], [2.605, 4.09, 5.84], [10.39, 8.672, 8.743], [1.743, 0.885, 11.478], [6.244, 9.323, 17.15], [8.895, 2.905, 10.512], [8.038, 3.549, 13.55], [5.322, 5.212, 15.726], [1.323, 4.971, 6.214], [8.034, 4.657, 5.937], [4.728, 7.453, 6.361], [4.507, 6.543, 8.814], [7.152, 0.854, 9.061], [3.943, 8.838, 6.657], [2.492, 7.529, 10.264], [4.949, 4.838, 6.662], [9.671, 4.311, 9.993], [9.481, 3.463, 7.761], [6.614, 1.457, 5.864], [8.233, 0.871, 7.842], [0.058, 4.29, 5.475], [7.263, 10.233, 10.176], [9.656, 9.038, 17.881], [3.876, 7.886, 9.473], [1.112, 4.947, 7.842], [1.286, 8.006, 6.195], [9.902, 1.65, 10.581], [3.717, 2.021, 13.062], [4.82, 10.1, 6.23], [6.773, 6.34, 7.628], [4.199, 7.677, 15.076], [9.85, 7.722, 9.916], [9.26, 3.594, 6.144], [5.319, 1.043, 6.72], [2.884, 2.753, 9.505], [3.981, 1.12, 15.832], [4.439, 7.771, 13.449], [9.29, 6.03, 7.825], [9.034, 8.709, 6.116], [0.013, 8.662, 5.467], [8.076, 6.075, 6.744], [2.578, 8.879, 5.806], [1.52, 6.485, 5.717], [8.101, 0.973, 6.219], [7.328, 8.81, 14.744], [1.844, 7.496, 11.733], [10.036, 7.692, 11.512], [0.752, 8.737, 11.961], [3.565, 8.89, 8.236], [4.25, 2.17, 6.324], [5.779, 7.019, 12.898], [8.567, 3.192, 12.097], [6.154, 5.593, 23.439], [10.063, 2.657, 17.302], [3.442, 5.83, 23.539], [2.967, 5.852, 19.83], [8.675, 4.951, 14.066], [4.318, 4.461, 19.675], [9.915, 7.334, 19.811], [3.559, 1.928, 23.578], [7.466, 0.479, 23.581], [4.894, 9.353, 13.215], [6.783, 3.832, 20.19], [5.596, 4.215, 18.25], [8.5, 2.702, 14.951], [6.224, 7.521, 22.752], [0.66, 3.786, 21.97], [4.52, 7.543, 23.972], [9.74, 3.71, 23.558], [5.152, 2.206, 18.531], [8.722, 0.575, 19.102], [0.071, 6.89, 17.692], [3.898, 7.622, 19.395], [8.053, 8.836, 16.542], [7.555, 1.603, 21.315], [7.518, 2.39, 17.399], [8.816, 9.301, 23.374], [1.935, 5.943, 18.099], [1.032, 3.818, 18.07], [0.451, 5.154, 16.379], [7.068, 1.781, 19.364], [7.282, 8.279, 24.145], [7.569, 6.403, 21.608], [8.432, 5.33, 23.132], [4.949, 2.177, 22.145], [-0.161, 0.747, 17.829], [1.973, 2.337, 22.496], [4.152, 5.617, 21.724], [6.708, 5.908, 15.508], [1.588, 5.243, 22.976], [2.237, 0.219, 23.738], [7.741, 9.234, 21.663], [5.644, 4.099, 21.99], [1.195, 7.927, 15.834], [1.824, 7.333, 20.712], [1.491, 4.276, 20.131], [9.515, 6.99, 23.618], [3.432, 9.157, 23.208], [4.902, 2.644, 14.529], [8.294, 5.957, 19.725], [3.889, 3.878, 24.053], [4.75, 0.238, 23.698], [7.277, 3.517, 23.037], [2.764, 3.51, 17.087], [9.765, 5.153, 18.529], [2.416, 9.091, 19.672], [2.713, 9.984, 21.431], [8.643, 2.022, 22.915], [1.169, 10.145, 16.382], [-0.536, 0.573, 23.526], [0.603, 3.002, 13.328], [3.453, 1.593, 17.666], [6.086, 0.337, 22.072], [9.046, 9.162, 19.894], [5.691, 3.663, 16.23], [2.135, 7.571, 23.434], [0.946, 0.441, 22.005], [7.506, 7.892, 19.231], [0.552, 7.048, 22.227], [5.057, 8.992, 21.805], [-0.329, 2.042, 21.441], [9.732, 5.297, 21.504], [0.094, 9.017, 22.341], [6.045, 0.202, 19.985], [6.424, 3.415, 13.546], [6.5, 8.967, 11.6], [0.518, 10.084, 19.972], [2.521, 3.417, 11.003], [1.35, 8.923, 16.619], [8.712, 4.66, 16.393], [6.419, 1.17, 15.143], [5.204, 9.785, 15.292], [1.55, 1.682, 18.492], [5.536, 8.892, 19.067], [1.624, 5.0, 13.904], [4.165, 4.75, 14.668], [2.588, 5.811, 15.908], [8.574, 7.832, 12.167], [8.733, 0.352, 16.288], [1.598, 8.532, 17.855], [7.262, 5.307, 18.129], [1.096, 4.008, 13.592], [8.969, 6.974, 16.418], [7.652, 6.846, 13.864], [3.004, 7.329, 12.832]]}, "notes_on_the_results": {"known_limit": "Where our DFT code holds a lanthanide's 4f shell in the core, it uses pslibrary's PAW files with an added f projector. That projector was set by agreement with VASP, so a repeat in VASP isn't wholly independent. "}, "run_times": ["melt and quench of 2 cells with the learned potential PET-MAD, 64 runs (165 atoms): 2,733 to 6,020 s each on 4 vCPUs (AMD EPYC).", "r²SCAN relaxation in our DFT code, 126 runs (165 atoms): 150 to 1,183 s each on 16 vCPUs (AMD EPYC, Intel Xeon).", "HSE06 single point in our DFT code, 4 runs (165 atoms): 540 to 1,807 s each on 16 vCPUs (AMD EPYC, Intel Xeon)."]}